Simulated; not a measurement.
{"formula": "C13H11BrO2S", "space_group": "P-1", "property": "band gap", "method": {"name": "HSE06, without phonons or spin–orbit coupling, but for the values that name the coupling", "program": "dft", "known_error": "In our tests on crystals of molecules or rare-gas atoms, HSE06's gap was 2 to 4.6 eV narrower than our G₀W₀'s and 3.8 narrower than one measured band gap, though 0.3 above one edge of absorption."}, "notes": ["Coordinates of k are in the reciprocal axes of the conventional cell."], "structure": {"cell": {"a": 6.518, "b": 9.44, "c": 10.713, "alpha": 69.14, "beta": 76.58, "gamma": 73.04}, "sites": [["C", "2i", 0.0203, 0.3782, 0.394], ["C", "2i", 0.0368, 0.1333, 0.568], ["C", "2i", 0.143, 0.242, 0.4707], ["C", "2i", 0.1876, 0.8369, 0.4144], ["C", "2i", 0.2047, 0.5917, 0.5902], ["C", "2i", 0.2366, 0.7323, 0.8254], ["C", "2i", 0.2617, 0.8824, 0.0892], ["C", "2i", 0.3092, 0.701, 0.4934], ["C", "2i", 0.3101, 0.2818, 0.9458], ["C", "2i", 0.33, 0.8033, -0.0067], ["C", "2i", 0.3748, 0.2034, 0.8503], ["C", "2i", 0.4098, 0.8765, 0.1657], ["C", "2i", 0.4551, 0.2798, 0.024], ["H", "2i", 0.1322, 0.027, 0.6285], ["H", "2i", 0.0891, 0.7525, 0.7843], ["H", "2i", 0.0953, 0.9482, 0.1011], ["H", "2i", 0.1425, 0.3441, 0.961], ["H", "2i", 0.2964, 0.4855, 0.6534], ["H", "2i", 0.2962, 0.6073, 0.8728], ["H", "2i", 0.3181, 0.2164, 0.4557], ["H", "2i", 0.2624, 0.2013, 0.7909], ["H", "2i", 0.36, 0.7786, 0.7451], ["H", "2i", 0.3996, 0.3407, 0.0985], ["H", "2i", 0.4843, 0.6807, 0.479], ["O", "2i", 0.1762, 0.8138, 0.9226], ["O", "2i", 0.4838, 0.0238, 0.6617], ["S", "2i", 0.3188, 0.9803, 0.2879], ["Br", "2i", 0.1635, 0.5294, 0.2632]], "relaxed_in": "r²SCAN+rVV10", "starting_structure": "a measured one from the Crystallography Open Database"}, "values": {"band_gap_eV": 4.04, "gap_type": "direct", "valence_top_at": "zone-boundary point k = (0, 0.5, 0)", "conduction_bottom_at": "zone-boundary point k = (0, 0.5, 0)", "least_direct_gap_eV": 4.04, "band_gap_with_spin_orbit_eV": 4.04}, "ground_state": {"method": "r²SCAN+rVV10", "program": "dft", "energy_above_hull_meV_per_atom": 250, "band_gap_eV": 3.24, "magnetic_order": "none"}, "notes_on_the_results": {"notes": ["The valence bands are as high at a point near k = (−0.17, 0.33, 0.06), to within 0.01 eV.", "The conduction bands are as low at the zone-boundary point k = (0.5, 0.5, 0), to within 0.01 eV.", "Spin–orbit coupling doesn't change the gap in r²SCAN on this structure, and so is taken not to change HSE06's.", "The remaining notes are on the crystal's structure and ground state.", "Its volume ends 6% smaller than in the measured structure from which it began. The calculation leaves out thermal and zero-point expansion."]}, "run_times": {"this_property": ["HSE06 single point with band energies (56 atoms, 12 k-points, bands at 7 k-points): 43 s on 16 vCPUs (Intel Xeon).", "r²SCAN single point, 2 runs (56 atoms): 4 s (18 k-points) and 33 s (72 k-points) on 16 vCPUs.", "r²SCAN single point with band energies, 3 runs (56 atoms, 18 k-points): from 8 s (bands at 15 k-points) to 47 s (bands at 105 k-points) on 16 vCPUs (Intel Xeon), summing to 77 s.", "r²SCAN+SOC single point with band energies (56 atoms, 18 k-points, with a search for the band edges over many further k-points): 32 s on 16 vCPUs (Intel Xeon).", "Together these used 50 vCPU-minutes.", "Of these, the runs added for a study of the band edges with spin–orbit coupling (methods run: r²SCAN, r²SCAN+SOC) used 39 vCPU-minutes.", "A calculation may also rest on runs that weren't added for it."]}}